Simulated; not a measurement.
{"formula": "CrTi2(PO4)3", "space_group": "C2/c", "property": "Bader charges", "method": {"name": "r²SCAN+U (U = 1 eV on Cr and 1.4 eV on Ti), with Bader's analysis of the density", "program": "our DFT code", "known_error": "In our tests on over 100 crystals, our DFT code's and VASP's mean charges of an element differed by 0.01 e in the median, and by about 0.3 e at most, in perchlorates, where our DFT code's match a calculation with all the electrons."}, "notes": ["A Bader charge is not an oxidation state: in a salt it's usually smaller, and in an alloy it also counts how the atoms share the space.", "Our own script averages the atoms' charges, and gives any maximum of the density on a bond between two like atoms of a non-metal or metalloid to those atoms.", "The remaining notes are on the crystal's structure and ground state.", "In our tests on oxides, the gap in r²SCAN with a U missed measured ones by 0.5 eV on average, and was about as often too wide as too narrow.", "r²SCAN+U can choose the wrong magnetic order, or give one to a crystal that really has none.", "With a U, an order of the d orbitals can distort a crystal far more than it really does."], "caution": "The crystal's structure or ground state is in some doubt; see the notes after the results.", "structure": {"cell": {"a": 14.885, "b": 8.639, "c": 8.415, "beta": 124.34}, "sites": [["Cr", "4c", 0.25, 0.25, 0], ["Ti", "8f", 0.1053, 0.2494, 0.5676], ["P", "4e", 0, 0.5435, 0.25], ["P", "8f", 0.1451, 0.1076, 0.2402], ["O", "8f", 0.0353, 0.1553, 0.0627], ["O", "8f", 0.0578, 0.443, 0.4304], ["O", "8f", 0.0889, 0.3511, 0.7672], ["O", "8f", 0.1569, 0.1622, 0.4232], ["O", "8f", 0.1602, 0.0686, 0.756], ["O", "8f", 0.2333, 0.1821, 0.2204]], "relaxed_in": "r²SCAN+U (U = 1 eV on Cr and 1.4 eV on Ti)", "starting_structure": "a calculated one from the Materials Project"}, "values": {"mean_charges_e": {"Cr": 1.59, "Ti": 2.34, "P": 3.91, "O": -1.5}, "mean_basin_volumes_Å3": {"Cr": 11.9, "Ti": 7.3, "P": 2.8, "O": 15.4}}, "ground_state": {"method": "r²SCAN+U", "program": "our DFT code", "energy_above_hull_meV_per_atom": 40, "magnetic_order": "antiferromagnetic", "kind_of_order_is_decided_in_this_method": false}, "notes_on_the_results": {"notes": ["The remaining notes are on the crystal's structure and ground state.", "The crystal's relaxation began in space group R-3c with 36 atoms in the primitive cell, and didn't keep that symmetry.", "The magnetic order is undecided, since the lowest states are too close to rank with confidence."]}, "run_times": {"this_property": ["Our DFT code, r²SCAN+U single point with Bader charges (72 atoms, 54 k-points, spin-polarised): 2.5 min on 16 vCPUs (AMD EPYC)."]}}